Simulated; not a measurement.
{"formula": "CoCO3", "space_group": "R-3c", "property": "the elastic constants, and the bulk, shear and Young's moduli", "method": {"name": "small strains, starting from the crystal as relaxed in r²SCAN+D4", "program": "our DFT code", "run_in": "r²SCAN+D4", "as_run": ["Our DFT code strained the relaxed crystal, in r²SCAN+D4."], "by_quantity": ["bulk modulus: r²SCAN+D4, Hill's mean"], "in_general": "The cell is strained slightly along each independent direction, its atoms are relaxed, and the elastic constants are read from the stresses, in the ground state's own method and magnetic order. The moduli are Hill's means for a dense polycrystal at 0 K. They say how a perfect crystal gives at first, and nothing of when it yields or breaks. Our DFT code, VASP or ABINIT gives the forces and stresses, and our own scripts fit the constants to them. Outside our DFT code they also relax the atoms, and they correct VASP's stress for its cutoff."}, "notes": ["Our DFT code strained the relaxed crystal, in r²SCAN+D4."], "values": {"bulk_modulus_in_GPa": 139, "shear_modulus_in_GPa": 62, "Young's_modulus_in_GPa": 161}, "structure": {"cell": {"a": 4.647, "c": 14.727}, "sites": [["Co", "6b", 0, 0, 0], ["C", "6a", 0, 0, 0.25], ["O", "18e", 0.2765, 0, 0.25]], "relaxed_in": "r²SCAN+D4", "starting_structure": "a measured one from the Crystallography Open Database"}, "notes_on_the_results": {"notes": ["Elastic constants in GPa (atoms relaxed under strains of about 1%, x along a and y in the plane of a and b): C₁₁ = 270, C₁₂ = 121, C₁₃ = 87.7, C₃₃ = 166, C₄₄ = 56.1, C₁₄ = 17.7.", "A polycrystal, by Hill's mean: bulk modulus 139 GPa, shear modulus 61.8 GPa, Young's modulus 161 GPa, Poisson's ratio 0.31.", "A scan of these strained cells with the program dftd4 found no sharp step in D4."]}, "run_times": {"this_calculation": ["Our DFT code, r²SCAN+D4 relaxation in a fixed cell for the elastic constants, 5 runs (10 atoms, 200 k-points, spin-polarised): from 10 s (3 steps) to 50 s (5 steps) on 16 vCPUs (AMD EPYC), summing to 3.2 min.", "dftd4, D4 dispersion coefficients under strain (10 atoms): 2 s on 4 vCPUs (AMD EPYC).", "Together these used 52 vCPU-minutes."]}}